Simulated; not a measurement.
{"formula": "Sn", "space_group": "Pm-3n", "property": "band gap under pressure", "method": {"name": "r²SCAN, from cells of slightly less and more volume with the shape and atoms relaxed, at 0 K", "program": "dft", "known_error": "In our tests of r²SCAN on nine mostly stiff crystals without moments, the gap's dE/d ln V was on average 1.0 eV from the measured one and its dE/dP 7 meV per GPa, though a soft crystal's error per GPa can be many times that."}, "notes": ["The slopes leave out spin–orbit coupling, which can change them."], "caution": "The crystal's structure or ground state is in some doubt; see the notes after the results.", "structure": {"cell": {"a": 12.233}, "sites": [["Sn", "6c", 0.25, 0, 0.5], ["Sn", "16i", 0.1835, 0.1835, 0.1835], ["Sn", "24k", 0, 0.3082, 0.1169]], "relaxed_in": "r²SCAN", "starting_structure": "a calculated one from the Alexandria database"}, "values": {"gap_slope_with_pressure_meV_per_GPa": 80.0, "gap_slope_with_log_volume_eV": -2.98, "least_direct_gap_slope_with_log_volume_eV": -3.02, "hydrostatic_bulk_modulus_GPa": 37.3}, "measured": ["Measured on Sn (I41/amd): bulk modulus 58.2 GPa (cast).", "Measured on Sn (I41/amd): bulk modulus 58 GPa (polycrystal, 293 K).", "Measured on Sn (I41/amd): bulk modulus 55 GPa (298 K)."], "ground_state": {"method": "r²SCAN", "program": "dft", "energy_above_hull_meV_per_atom": 44, "band_gap_eV": 1.01, "band_gap_with_spin_orbit_eV": 1.0, "magnetic_order": "none"}, "notes_on_the_results": {"notes": ["With 2% less and more volume (steps of 0.02 in ln V), and the shape and atoms relaxed, the pressure changes by +0.78 and −0.71 GPa, which is a bulk modulus of 37.3 GPa.", "The r²SCAN gap changes by +61 meV when squeezed and by −58 meV when stretched, so dE/d ln V is −2.98 eV and dE/dP is 80.0 meV per GPa.", "The least direct gap changes by +62 meV when squeezed and by −59 meV when stretched, so its dE/d ln V is −3.02 eV and its dE/dP is 80.9 meV per GPa.", "The remaining notes are on the crystal's structure and ground state.", "Another structure of this formula, a measured one (COD 9008568) in space group Fd-3m, lies 44 meV per atom below the crystal.", "At its size, the gap in r²SCAN is typically 20 to 40% too narrow, by our tests, and can be under half the real one."]}, "run_times": {"this_property": ["r²SCAN relaxation in a fixed cell, 3 runs (46 atoms, 3×3×3 k-mesh): from 27 s (1 step) to 49 s (4 steps) on 16 vCPUs (Intel Xeon), summing to 2.1 min.", "r²SCAN single point with band energies, 3 runs (46 atoms, bands at 24 k-points): from 31 s (2×2×2 k-mesh) to 3.3 min (3×3×3 k-mesh) on 16 vCPUs, summing to 5.4 min.", "Together these used 2.0 vCPU-hours."]}}